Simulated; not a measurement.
{"formula": "TiV6W", "space_group": "Amm2", "property": "magnetic ground state among collinear orders", "method": {"name": "r²SCAN", "program": "dft", "known_error": "On metals of V to Ni other than oxides and halides in our tests, it told rightly whether a magnet has a net moment or is an antiferromagnet in 82 of 96, made strong magnets' net moments 14% too large on average, and gave moments to 13 of 22 that have no magnetic order. Its competing phases and elements may have used any of our builds. Put on one zero, their energies agreed within 0.13 meV per atom in nine of ten, but about one magnetic run in fifty ended in another state."}, "notes": ["The moments are spins alone, and a site's is that within a sphere whose radius is about 0.4 of its atom's shortest bond.", "A label such as V1 counts that element's sites, in the structure's order.", "The values with spin–orbit coupling rest on a further run, with no atom moved and the spins started along c. All the others leave it out.", "Plain r²SCAN's moments in the antiferromagnetic metals that we tested were about right where the measured ones are large, but 1 to 2 μB too high where those are about 2 μB or less. Plain r²SCAN also gives moments, small or large, to many metals that have no magnetic order."], "caution": "Some of these results are doubtful; see the notes after them.", "structure": {"cell": {"a": 4.324, "b": 8.617, "c": 6.141}, "sites": [["Ti", "2a", 0, 0, 0], ["V", "2a", 0, 0, 0.5036], ["V", "2b", 0.5, 0, 0.2582], ["V", "4d", 0, 0.2457, 0.2535], ["V", "4e", 0.5, 0.2477, 1.0016], ["W", "2b", 0.5, 0, 0.7432]], "relaxed_in": "r²SCAN", "starting_structure": "a calculated one from the Alexandria database"}, "values": {"magnetic_order": "antiferromagnetic", "kind_of_order_is_decided_in_this_method": true, "net_moment_μB_per_formula_unit": 0.0, "site_moments_μB": {"Ti": [0.14, -0.14], "V1": [0.36, -0.36], "V2": [1.38, -1.38], "V3": [1.24, -1.24], "V4": [0.29, -0.29]}, "with_spin_orbit": {"sizes_of_spin_moments_μB": {"Ti": 0.16, "V": {"from": 0.31, "to": 1.4}}}, "without_it_on_the_same_k_points": {"sizes_of_spin_moments_μB": {"Ti": 0.16, "V": {"from": 0.31, "to": 1.41}}}, "list_of_orders": [{"order": "the ground state's order (spins opposed in none of the V1–V3 pairs at 2.62 Å, all of the V1–V2 pairs at 2.62 Å, all of the V2–V3 pairs at 3.03 Å and none of the V2–V2 pairs at 4.31 Å)", "energy_meV_per_magnetic_atom": -22}, {"order": "spins opposed in half of the V1–V3 pairs at 2.62 Å, all of the V1–V2 pairs at 2.62 Å, half of the V2–V3 pairs at 3.03 Å and none of the V2–V2 pairs at 4.31 Å", "energy_meV_per_magnetic_atom": -6.0}, {"order": "spins opposed in half of the V2–V3 pairs at 3.03 Å and none of the V2–V2 pairs at 4.31 Å (1.0 to 1.4 μB on only 3/4 of the V)", "energy_meV_per_magnetic_atom": -5.1}, {"order": "spins opposed in all of the V1–V3 pairs at 2.62 Å, none of the V1–V2 pairs at 2.62 Å, all of the V2–V3 pairs at 3.03 Å and none of the V2–V2 pairs at 4.31 Å", "energy_meV_per_magnetic_atom": 0}]}, "ground_state": {"method": "r²SCAN", "program": "dft", "energy_above_hull_meV_per_atom": 35}, "notes_on_the_results": {"notes": ["By their coarse meshes of k-points, the list's energies can be several meV off.", "Spins are opposed in all of the V2–V3 pairs at 3.03 Å and in all of the V3–V3 pairs at 3.07 Å. The spins form alternating (101) layers, 1.8 Å apart.", "This is the lowest state found from 36 collinear starts. The list's distances and energies, per magnetic atom, are from rougher runs with fewer k-points, on the structure relaxed from parallel spins. With the two compared states relaxed and with the full k-points, this state lies 23 meV per magnetic atom below the state that parallel spins led to. Some spins of a parallel start turned over by themselves, so there is no relaxed parallel state to compare with. The list leaves out further states, from +4.9 up. The atoms that count as magnetic here are half of the V."]}}